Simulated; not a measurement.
{"material": "amorphous Ge₄₄S₂₃Te₂₂Se₁₁", "nominal_atomic_percent": {"Ge": 44.0, "S": 23.0, "Se": 11.0, "Te": 22.0}, "how_its_cells_were_made": "A learned potential (a NEP) cooled 6 melts of about 100 atoms (starting temperature 1200 K) at 0.7 K/ps, under 0.3 GPa, and another, PET-MAD, annealed them. VASP, in r²SCAN+rVV10 without spin, then relaxed each glass's atoms and volume at 0 K. The melts were cooled under a load, which was chosen to bring six trial glasses near their measured densities. So fast a quench leaves more disorder than a real glass has, and the composition may really crystallise or unmix.", "cell": "Number 3 of 6. One cell's values scatter about the glass's.", "atoms_in_the_cell": {"Ge": 44, "S": 23, "Se": 11, "Te": 22}, "structure": {"method": "A learned potential's quench, last relaxed in r²SCAN+rVV10 by our DFT code.", "cubic_cell_side_angstrom": 14.115, "positions_angstrom": {"Ge": [[4.58, 10.34, 5.4], [0.4, 9.1, 11.61], [9.92, 0.96, 7.51], [4.36, 0.86, 4.96], [1.26, 12.54, 10.7], [11.81, 12.38, 3.44], [8.75, 10.66, 8.34], [6.73, 6.79, 9.9], [0.54, 6.01, 13.66], [11.0, 9.75, 6.12], [0.39, 0.81, 4.76], [6.97, 4.53, 8.88], [9.79, 5.03, 2.84], [0.26, 13.84, 1.38], [12.04, 1.76, 10.07], [3.43, 4.64, 7.11], [7.06, 0.77, 3.65], [2.55, 10.43, 0.19], [8.83, 5.72, 13.23], [7.26, 11.31, 6.33], [12.53, 10.89, 8.83], [9.06, 3.08, 1.55], [8.63, 0.07, 10.8], [9.59, 10.2, 10.84], [4.03, 9.5, 1.96], [1.35, 2.73, 6.82], [11.2, 0.64, 4.15], [3.87, 3.58, 10.48], [4.34, 7.57, 7.62], [0.83, 7.66, 1.51], [2.17, 12.66, 7.19], [5.69, 12.94, 11.45], [0.13, 5.03, 10.14], [6.98, 11.7, 2.65], [6.0, 4.53, 3.1], [1.87, 0.03, 12.45], [4.74, 6.31, 1.86], [8.93, 4.58, 7.11], [2.55, 3.17, 2.56], [11.34, 4.32, 8.3], [12.7, 7.9, 8.86], [6.32, 5.32, 12.91], [10.11, 13.53, 13.84], [13.39, 5.11, 2.97]], "S": [[10.66, 11.68, 7.32], [4.39, 3.36, 4.23], [11.53, 4.47, 4.12], [13.11, 1.29, 2.88], [5.97, 8.62, 8.79], [3.79, 11.14, 3.49], [6.09, 13.69, 1.96], [3.01, 0.92, 6.95], [14.01, 11.26, 11.97], [2.99, 7.57, 2.76], [5.16, 12.15, 6.6], [13.43, 4.49, 0.86], [9.55, 1.89, 9.76], [5.53, 7.03, 11.73], [7.02, 13.44, 9.49], [12.04, 2.18, 7.66], [6.58, 9.41, 5.24], [8.66, 2.46, 6.32], [0.7, 8.75, 9.44], [6.8, 3.14, 1.48], [5.01, 6.07, 6.14], [3.06, 6.22, 8.83], [12.02, 4.14, 10.56]], "Se": [[1.14, 4.38, 4.22], [0.63, 10.03, 1.49], [0.1, 1.19, 13.47], [3.14, 12.71, 14.05], [13.24, 9.4, 6.82], [2.47, 0.7, 3.3], [5.06, 3.1, 8.23], [8.31, 12.77, 4.66], [13.38, 7.44, 3.28], [9.5, 0.81, 2.25], [2.91, 9.11, 6.5]], "Te": [[9.98, 7.01, 1.11], [9.27, 6.8, 10.8], [1.28, 2.64, 9.62], [10.03, 3.38, 13.31], [7.87, 5.68, 4.5], [6.85, 3.37, 11.26], [12.28, 12.15, 0.88], [9.3, 8.22, 7.29], [6.34, 8.34, 1.54], [4.01, 4.74, 14.03], [12.66, 7.79, 12.82], [10.75, 12.67, 11.14], [4.08, 1.33, 12.03], [0.03, 12.21, 4.66], [7.46, 0.34, 13.07], [13.96, 13.27, 8.6], [10.62, 10.02, 3.62], [7.38, 10.5, 12.34], [13.53, 5.66, 7.47], [3.38, 11.78, 9.5], [9.02, 11.09, 0.4], [2.83, 8.72, 12.43]]}}, "density": {"method": "The volume that VASP's r²SCAN+rVV10 gave after the learned potential's quench.", "known_error": "It was about 4% under the measured density in 32 chalcogenide glasses and films.", "g_per_cm3": 4.49}, "thermal_conductivity": {"method": "Calculated by the harmonic theory of Allen and Feldman, in r²SCAN+rVV10 without spin, by our plane-wave PAW DFT code. That relaxed the cell's atoms again at its volume, to 0.003 eV/Å, and found its force constants by perturbation theory, at 300 eV and Γ. They were interpolated to 4×4×4 wavevectors, with the long-ranged forces of the Born charges. A mode's diffusivity sums its couplings to the others by the heat flux, and we gave that sum's delta function a Gaussian's standard deviation of 0.43 meV, which is four spacings of the lower half of the modes. The modes have Bose–Einstein statistics, and the structure is frozen at every temperature. Anharmonicity, the long free paths of sound waves, any electrons' heat and a film's interfaces are left out.", "known_error": "It usually reads low, and it failed its check on changes. For about 35 chalcogenide glasses and films at room temperature, it gave a median of about 0.75 of the measured value, and 0.6 to 1.15 for eight in ten. Most bulk selenides read about 0.7, as did Ge₂Sb₂Te₅, the best-measured film, while one laboratory's films and two Te-rich glasses mostly read high. It followed the changes among bulk Ge–Ga–Se glasses, but among like tellurides it did worse than assuming none. Other temperatures are unchecked, and many such glasses soften or crystallise below 600 K.", "at_300_k_w_per_m_k": 0.164, "along_x_y_and_z_at_300_k_w_per_m_k": [0.18, 0.155, 0.159], "by_temperature_w_per_m_k": {"100 K": 0.147, "150 K": 0.157, "200 K": 0.161, "250 K": 0.163, "300 K": 0.164, "400 K": 0.166, "500 K": 0.166, "600 K": 0.167}}, "dielectric_response": {"method": "Perturbation theory in r²SCAN+rVV10 by our DFT code, on one shifted k-point, with the ions' part from the harmonic modes at Γ. One soft mode can dominate that part in a cell.", "known_error": "These weren't checked against measurements, and defect levels in a quenched cell's gap can inflate them. In 99 chalcogenide cells the electronic constant was a median 6% above that of a method in VASP, and the static one 9%. In this cell, the program warned that the k-points may be too few for this response.", "electronic_dielectric_constant": 11.4, "static_dielectric_constant": 19.6, "mean_born_charges_e": {"Ge": 2.2, "S": -2.1, "Se": -1.73, "Te": -1.32}}, "run_times": ["r²SCAN+rVV10 relaxation, perturbation theory with a field and Allen–Feldman sums in our DFT code (100 atoms): 773 s on 16 vCPUs (AMD EPYC)."]}